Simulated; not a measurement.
{"formula": "CaAg(SeO3)2", "space_group": "C2/c", "property": "dielectric response", "method": {"name": "r²SCAN finite displacements for the vibrations and the Born charges, by forces and Berry phases, and HSE06 perturbation theory for the electronic permittivity, at 0 K, in its magnetic order and averaged over that order's domains", "program": "dft", "known_error": "In our tests of this method on magnetic insulators in which HSE06 gave a value, most of them with a U, the electronic permittivity was typically 5% from the measured one (12 crystals, whose mean errors reached 10%), and the static one typically 7% (15, many measured at room temperature, whose mean errors reached 21%), but no tested crystal had a moment on a 4d or 5d metal."}, "notes": ["Perturbation theory here doesn't take r²SCAN with spin, so the electronic permittivity is HSE06's, on the same structure.", "The indices and the reflectance, at normal incidence, hold well below the gap and above the vibrations, and the polarisability is by Clausius and Mossotti's relation. A single permittivity is a mean over directions, and the single index and the reflectance follow from the mean electronic permittivity. The principal indices are listed lowest first, and the birefringence is their spread.", "Tensors have x along a and y in the plane of a and b, and a Born tensor is that of the atom at its site's listed position, with a row for each direction of the field. An element's sites are numbered in the structure's order.", "The listed frequencies are harmonic, at Γ and transverse, with each degenerate set given once. Stability away from Γ wasn't calculated.", "The remaining notes are on the crystal's structure and ground state.", "r²SCAN can choose the wrong magnetic order, or give one to a crystal that really has none."], "caution": "Some of these results are doubtful; see the notes after them.", "structure": {"cell": {"a": 7.729, "b": 5.315, "c": 14.803, "beta": 91.59}, "sites": [["Ag", "4a", 0, 0, 0], ["Ca", "4e", 0, 0.0668, 0.25], ["Se", "8f", 0.1369, 0.4994, 0.1076], ["O", "8f", 0.0324, 0.2179, 0.621], ["O", "8f", 0.038, 0.2958, 0.4035], ["O", "8f", 0.202, 0.4295, 0.2128]], "relaxed_in": "r²SCAN", "starting_structure": "a calculated one from the Open Quantum Materials Database"}, "values": {"static_permittivity": 8.01, "electronic_permittivity": 3.84, "ionic_permittivity": 4.16, "refractive_index": 1.96, "principal_refractive_indices": [1.709, 1.971, 2.174], "birefringence": 0.464, "reflectance_below_the_gap": 0.105, "electronic_polarisability_Å3_per_formula_unit": 17.7, "static_permittivity_tensor": [[6.41, 0, 1.01], [0, 10.3, 0], [1.01, 0, 7.35]], "electronic_permittivity_tensor": [[3.08, 0, 0.36], [0, 4.72, 0], [0.36, 0, 3.73]], "born_charges_e": [{"site": "Ag", "mean": 1.86, "tensor": [[1.0, -0.09, 0.24], [-0.31, 2.6, -0.24], [0, 0.04, 1.97]]}, {"site": "Ca", "mean": 2.66, "tensor": [[2.42, 0, -0.04], [0, 2.33, 0], [0.19, 0, 3.25]]}, {"site": "Se", "mean": 2.9, "tensor": [[2.42, -0.04, 0.54], [0.62, 4.25, 0.38], [1.29, -0.38, 2.02]]}, {"site": "O1", "mean": -1.76, "tensor": [[-1.12, -0.64, 0.07], [-1.07, -2.98, 0.11], [-0.36, -0.47, -1.18]]}, {"site": "O2", "mean": -1.75, "tensor": [[-1.6, 0.75, 0.02], [1.58, -2.45, 0.39], [-0.61, 0.53, -1.2]]}, {"site": "O3", "mean": -1.65, "tensor": [[-1.41, -0.01, -0.73], [-0.17, -1.29, 0.15], [-0.41, 0.39, -2.25]]}], "infrared_active_frequencies_cm-1": [53, 64, 83, 97, 113, 117, 136, 142, 161, 172, 181, 190, 199, 223, 252, 269, 283, 291, 369, 371, 448, 449, 495, 512, 628, 633, 710, 730, 834, 856], "permittivity_that_each_adds": [0.0, 0.01, 0.0, 0.06, 0.03, 0.0, 0.06, 0.23, 0.36, 0.17, 0.03, 0.12, 0.2, 0.63, 0.6, 0.25, 0.01, 0.0, 0.03, 0.15, 0.04, 0.0, 0.15, 0.0, 0.07, 0.65, 0.21, 0.03, 0.08, 0.0], "other_optical_frequencies_cm-1": [39, 66, 83, 99, 111, 112, 148, 151, 173, 180, 219, 229, 253, 261, 272, 357, 358, 406, 411, 487, 489, 633, 634, 730, 730, 858, 865], "highest_polar_longitudinal_frequency_cm-1": 870}, "ground_state": {"method": "r²SCAN", "program": "dft", "energy_above_hull_meV_per_atom": 64, "magnetic_order": "antiferromagnetic"}, "notes_on_the_results": {"notes": ["Of the 4.16 that the ions add to the mean permittivity, 0.65 comes from the vibration at 633 cm⁻¹ (kinetic energy 83% O and 17% Se), 0.63 from that at 223 cm⁻¹ (85% Ca) and 0.60 from that at 252 cm⁻¹ (76% O and 17% Ag). The lowest vibration that adds 0.1 or more is at 142 cm⁻¹ (44% Ca, 30% Ag, 13% Se and 13% O), and adds 0.23. The polar vibrations' mean frequency, weighted by what each adds and taken over inverse squares, is 232 cm⁻¹. That leaves out those under 113 cm⁻¹, which together add only 0.07.", "The lowest optical vibration's kinetic energy is 47% Se, 36% O and 17% Ca, and the highest one's 85% O and 15% Se.", "Where the gap without exact exchange is narrow or closed, as it is here, HSE06's electronic permittivity can be far off.", "The structure's symmetry forbids piezoelectricity.", "For comparison, the crystal was relaxed again and calculated wholly in PBEsol, with a U of 5 eV on Ag. Its volume there is 0.9% smaller. Its gap on the k-mesh is then 0.81 eV. That gives a mean electronic permittivity of 5.11 and a static one of 9.77, with the lowest vibration at 36 cm⁻¹. That relaxation, and any run in PBEsol with phonons or Berry phases, count in this record's times, but not in its values.", "The remaining notes are on the crystal's structure and ground state.", "Without a U, the gap in r²SCAN of a compound with moments on an open d shell can be several times too narrow."]}, "run_times": {"this_property": ["r²SCAN finite-difference Γ-point phonons with their ground state (40 atoms, 42 k-points, spin-polarised): 70 min on 16 vCPUs (AMD EPYC).", "r²SCAN single point with Berry-phase polarisation, 61 runs (40 atoms, 120 k-points, spin-polarised): 82 s to 6.7 min each on 16 vCPUs, summing to 3.0 h.", "HSE06 single point (40 atoms, 16 k-points, spin-polarised): 2.3 min on 16 vCPUs (Intel Xeon).", "HSE06 DFPT permittivity and Born charges with their ground state (40 atoms, 16 k-points, further k-points of its own for the field's response, spin-polarised): 30 min on 32 vCPUs (Intel Xeon).", "PBEsol+U single point, 3 runs (40 atoms, spin-polarised): from 9 s (16 k-points) to 39 s (64 k-points) on 16 vCPUs (AMD EPYC), summing to 59 s.", "PBEsol+U search for the lowest filling of the orbitals (40 atoms, 6 k-points, spin-polarised, light settings): 24 s on 4 vCPUs (Intel Xeon).", "PBEsol+U relaxation (40 atoms, 36 k-points, spin-polarised, 6 steps): 26 s on 16 vCPUs (AMD EPYC).", "PBEsol+U single point with band energies, 2 runs (40 atoms, 64 k-points, spin-polarised): 50 s (bands at 67 k-points) and 2.2 min (bands at 126 k-points) on 16 vCPUs (AMD EPYC).", "PBEsol+U DFPT Γ-point phonons, permittivity and Born charges with their ground state (40 atoms, 42 k-points, further k-points of its own for the field's response, spin-polarised): 21 min on 16 vCPUs (Intel Xeon).", "Together these used 90 vCPU-hours."]}}